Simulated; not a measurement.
{"material": "La₄Rh₃ on Ge(001)", "family": "metallic compounds on silicon and germanium", "design": {"semiconductor": "Ge", "face": "(001)", "contact": "La4Rh3"}, "name": "La₄Rh₃ on Ge(001)", "semiconductor": "Ge", "semiconductor_face": "(001)", "contact": "La4Rh3", "contact_structure": "relaxed from COD 1541074", "contact_space_group": "I-43d", "spin": "none, so any magnetic order is left out", "terminating_element": null, "segregated_element": null, "method": "Periodic cells of alternating semiconductor and contact, each with two interfaces and its own orientation of the contact, which takes the strain. The learned potential PET-MAD chose each cell's endings and arrangement. Our DFT code then relaxed all but the semiconductor's middle in r²SCAN (PAW, 480 eV). A barrier joins r²SCAN's Fermi level to the bulk's HSE06 band edges through the electrostatic potential in that middle, with spin–orbit coupling in the valence edge. It and the interface energy are means of the cell's two interfaces. The interface energy is against the bulk semiconductor and the strained contact, whose strain energy is the learned potential's, at the chemical potentials given, which are in the middle of any range that is left free, and against the pure element for any added atoms. That with no reservoir has each cell at the potentials that favour it least, of those that the two crystals allow. A relaxation has settled once its forces are under 0.12 eV/Å and the next step promises under 0.03 eV, or once they are under 0.35 eV/Å and two steps have gained under 0.03 eV.", "check_against_measurements": {"summary": "This method failed its comparison with measurements on such contacts. Against published barriers of 12 compound contacts on Si and Ge, half of them sputtered nitrides and most with one reading, it was 0.30 eV off (root mean square). The difference between two contacts was 0.36 eV off, which is worse than the 0.26 eV of predicting none, and had the right sign in only 7 of 18 pairs that differ by 0.2 eV or more. Three of the nitrides, including the worst miss, had an amorphous layer at the interface, which the calculation lacks, but it fails without them too. SiGe and interface energies are unchecked. So these values are this method's, and aren't known to be a real contact's.", "properties": {}}, "known_limit": "In the comparison with measurements, six of the seven contacts on Ge whose electron barriers were calculated under 0.35 eV measure 0.49 to 0.60 eV. So a low calculated electron barrier on Ge, or a high one for holes, is probably not a real contact's.", "notes": ["every interface is clean and at 0 K; the search lets the outer 3 to 4 Å of each crystal mix, which for a reactive metal can take up most or all of the contact, as that may be only 11 Å thick", "the search is short and can miss the lowest arrangement, and the barriers have no image lowering or band bending", "the k-mesh is shifted to leave out the zone's centre, so states at a band's very edge aren't sampled; a negative barrier means that the Fermi level lies in the band, and its size is rough", "VASP supplied the band edges' small steps from the k-mesh to the true extrema, and the spin–orbit shift"], "caution": "Some of these results are doubtful; see the notes after them.", "electron_barrier_eV": 0.23, "hole_barrier_eV": 0.42, "hse06_band_gap_eV": 0.65, "interface_energy_J_per_m2": -0.49, "interface_energy_with_no_reservoir_J_per_m2": -0.3, "values_are": "means over the cells", "cells_without_a_result": 0, "barrier_standard_error_eV": 0.14, "barrier_standard_error_is": "from the 0.14 eV by which such a contact's cells usually scatter", "chemical_potentials_against_the_elements_eV": {"Ge": 0.0, "La": -0.65, "Rh": -0.87}, "cells": [{"contact_face": "(100)", "contact_strains_percent": [-0.2, -0.2], "area_angstrom2": 80.5, "formula": "Ge80La23Rh15", "electron_barrier_eV": 0.23, "hole_barrier_eV": 0.42, "interface_energy_J_per_m2": -0.49, "rough_electron_barriers_at_the_semiconductors_upper_and_lower_faces_from_the_field_in_its_middle_eV": [0.11, 0.34], "k_mesh": [4, 4, 1], "largest_force_eV_per_angstrom": 0.085, "relaxation_settled": true, "thickest_mixed_layer_angstrom": 2.9, "contact_atoms": 38, "contact_atoms_over_3.6_angstrom_from_the_semiconductors": 13, "structure_from_the_learned_potential": {"lattice_angstrom": [[4.013, 8.027, 0.0], [-8.027, 4.013, 0.0], [-2.739, 2.759, 34.592]], "species": ["La", "La", "Rh", "Rh", "La", "La", "Rh", "Rh", "La", "Ge", "Ge", "Ge", "Ge", "La", "La", "La", "La", "Ge", "Ge", "Ge", "Ge", "Ge", "Ge", "Ge", "Ge", "Ge", "Ge", "Ge", "Ge", "Ge", "Ge", "Ge", "Ge", "Ge", "Ge", "Ge", "Ge", "Ge", "Ge", "Ge", "Ge", "Ge", "Ge", "Ge", "Ge", "Ge", "Ge", "Ge", "Ge", "Ge", "Ge", "Ge", "Ge", "Ge", "Ge", "Ge", "Ge", "Ge", "Ge", "Ge", "Ge", "Ge", "Ge", "Ge", "Ge", "Ge", "Ge", "Ge", "Ge", "Ge", "Ge", "Ge", "Ge", "Ge", "Ge", "Ge", "Ge", "Ge", "Ge", "Ge", "Ge", "Ge", "Ge", "Ge", "Ge", "Ge", "Ge", "Ge", "Ge", "Ge", "Ge", "Ge", "La", "La", "La", "La", "Rh", "Rh", "Ge", "Rh", "La", "La", "Rh", "La", "La", "Rh", "Rh", "Rh", "La", "La", "Rh", "La", "La", "Rh", "Rh", "La", "La", "Rh"], "cartesian_positions_angstrom": [[-1.131, 8.105, -14.47], [-3.285, 3.027, -13.931], [-5.912, 4.026, -13.682], [1.325, 8.268, -13.198], [-4.317, 10.295, -13.474], [-0.053, 1.985, -13.038], [-1.976, 5.342, -12.929], [-1.682, 9.653, -12.199], [-4.721, 5.085, -11.241], [-3.026, 7.492, -12.126], [-5.696, 7.828, -12.183], [2.571, 8.007, -10.996], [-1.929, 3.714, -11.021], [0.163, 5.954, -11.361], [0.008, 9.587, -10.06], [-3.73, 9.579, -9.992], [0.019, 2.157, -9.235], [-1.975, 7.324, -8.725], [-6.003, 3.84, -8.703], [-2.057, 4.714, -8.623], [1.867, 4.616, -8.537], [1.966, 7.369, -8.536], [-4.029, 7.974, -7.201], [-0.083, 7.968, -7.154], [-4.06, 4.048, -7.218], [-3.958, 11.894, -7.134], [-0.078, 4.184, -7.022], [0.022, 10.05, -5.752], [-4.052, 6.002, -5.708], [-3.98, 9.942, -5.673], [-0.007, 1.985, -5.737], [-0.007, 6.11, -5.587], [2.007, 6.02, -4.257], [-2.007, 2.007, -4.257], [-2.007, 6.02, -4.257], [-2.007, 10.033, -4.257], [-6.02, 6.02, -4.257], [2.007, 8.027, -2.838], [-2.007, 4.013, -2.838], [-2.007, 8.027, -2.838], [-6.02, 4.013, -2.838], [-6.02, 8.027, -2.838], [-4.013, 8.027, -1.419], [0.0, 0.0, -1.419], [0.0, 4.013, -1.419], [0.0, 8.027, -1.419], [-4.013, 4.013, -1.419], [-4.013, 10.033, 0.0], [0.0, 2.007, 0.0], [0.0, 6.02, 0.0], [0.0, 10.033, 0.0], [-4.013, 6.02, 0.0], [-2.007, 6.02, 1.419], [-2.007, 10.033, 1.419], [-6.02, 6.02, 1.419], [2.007, 6.02, 1.419], [-2.007, 2.007, 1.419], [-2.007, 8.027, 2.838], [-6.02, 4.013, 2.838], [-6.02, 8.027, 2.838], [2.007, 8.027, 2.838], [-2.007, 4.013, 2.838], [0.0, 4.013, 4.257], [0.0, 8.027, 4.257], [-4.013, 4.013, 4.257], [-4.013, 8.027, 4.257], [0.0, 0.0, 4.257], [0.008, 6.014, 5.695], [0.019, 10.024, 5.682], [-4.02, 6.024, 5.67], [-4.046, 10.032, 5.669], [-0.009, 2.017, 5.706], [-2.024, 9.977, 7.041], [-2.022, 5.948, 7.089], [-6.008, 6.106, 7.111], [2.007, 6.062, 7.145], [-2.013, 1.973, 7.164], [-6.024, 4.006, 8.362], [-2.017, 7.953, 8.466], [-2.054, 3.979, 8.595], [-5.973, 8.112, 8.613], [1.996, 8.021, 8.657], [-7.881, 4.059, 9.92], [-4.172, 3.881, 9.93], [-0.03, 4.037, 9.994], [-0.121, 7.991, 10.011], [-3.885, 8.035, 10.046], [-4.714, 5.862, 11.32], [0.382, 1.99, 11.457], [-0.611, 9.954, 11.492], [-0.372, 6.063, 11.601], [-3.257, 10.236, 11.522], [2.104, 4.402, 12.294], [2.068, 7.99, 12.381], [-2.287, 3.931, 12.424], [-2.312, 7.814, 13.339], [0.592, 9.793, 13.692], [-4.196, 10.295, 13.77], [-4.503, 5.718, 13.875], [0.284, 5.402, 14.124], [0.164, 2.108, 14.817], [-5.693, 2.987, 14.825], [-5.261, 7.888, 14.829], [-1.838, 5.099, 15.995], [0.363, 7.785, 15.893], [-2.671, 2.484, 16.215], [-2.513, 8.277, 16.233], [0.82, 4.297, 16.759], [-4.694, 10.141, 16.715], [-4.901, 6.324, 17.059], [-6.799, 4.306, 17.33], [-0.802, 2.05, 18.203], [-4.539, 2.849, 18.378], [-2.22, 4.607, 18.786], [0.982, 8.18, 18.521], [-2.086, 7.582, 19.095], [0.658, 5.301, 19.538], [-4.78, 8.34, 18.955]]}, "structure_relaxed_in_r2scan": {"lattice_angstrom": [[4.013, 8.027, 0.0], [-8.027, 4.013, 0.0], [-2.612, 2.929, 34.753]], "species": ["La", "La", "Rh", "Rh", "La", "La", "Rh", "Rh", "La", "Ge", "Ge", "Ge", "Ge", "La", "La", "La", "La", "Ge", "Ge", "Ge", "Ge", "Ge", "Ge", "Ge", "Ge", "Ge", "Ge", "Ge", "Ge", "Ge", "Ge", "Ge", "Ge", "Ge", "Ge", "Ge", "Ge", "Ge", "Ge", "Ge", "Ge", "Ge", "Ge", "Ge", "Ge", "Ge", "Ge", "Ge", "Ge", "Ge", "Ge", "Ge", "Ge", "Ge", "Ge", "Ge", "Ge", "Ge", "Ge", "Ge", "Ge", "Ge", "Ge", "Ge", "Ge", "Ge", "Ge", "Ge", "Ge", "Ge", "Ge", "Ge", "Ge", "Ge", "Ge", "Ge", "Ge", "Ge", "Ge", "Ge", "Ge", "Ge", "Ge", "Ge", "Ge", "Ge", "Ge", "Ge", "Ge", "Ge", "Ge", "Ge", "La", "La", "La", "La", "Rh", "Rh", "Ge", "Rh", "La", "La", "Rh", "La", "La", "Rh", "Rh", "Rh", "La", "La", "Rh", "La", "La", "Rh", "Rh", "La", "La", "Rh"], "cartesian_positions_angstrom": [[-1.296, 8.068, -14.543], [-3.276, 2.981, -14.107], [-6.029, 3.848, -13.76], [1.228, 8.261, -13.137], [-4.426, 10.222, -13.547], [-0.157, 1.974, -13.004], [-2.02, 5.222, -13.003], [-1.709, 9.552, -12.233], [-4.856, 4.917, -11.395], [-3.175, 7.398, -12.196], [-5.807, 7.77, -12.149], [2.557, 7.975, -10.941], [-1.976, 3.707, -10.957], [0.056, 5.997, -11.484], [-0.002, 9.557, -10.146], [-3.724, 9.512, -10.081], [0.161, 2.256, -9.32], [-1.972, 7.373, -8.627], [-5.969, 3.851, -8.694], [-2.05, 4.764, -8.6], [1.893, 4.682, -8.454], [2.025, 7.349, -8.509], [-4.026, 7.996, -7.149], [-0.043, 7.981, -7.125], [-4.039, 4.066, -7.195], [-3.922, 11.934, -7.134], [-0.088, 4.181, -7.003], [0.03, 10.065, -5.733], [-4.048, 6.011, -5.688], [-3.978, 9.975, -5.661], [-0.007, 2.002, -5.713], [-0.0, 6.11, -5.58], [2.007, 6.02, -4.257], [-2.007, 2.007, -4.257], [-2.007, 6.02, -4.257], [-2.007, 10.033, -4.257], [-6.02, 6.02, -4.257], [2.007, 8.027, -2.838], [-2.007, 4.013, -2.838], [-2.007, 8.027, -2.838], [-6.02, 4.013, -2.838], [-6.02, 8.027, -2.838], [-4.013, 8.027, -1.419], [0.0, 0.0, -1.419], [0.0, 4.013, -1.419], [0.0, 8.027, -1.419], [-4.013, 4.013, -1.419], [-4.013, 10.033, 0.0], [0.0, 2.007, 0.0], [0.0, 6.02, 0.0], [0.0, 10.033, 0.0], [-4.013, 6.02, 0.0], [-2.007, 6.02, 1.419], [-2.007, 10.033, 1.419], [-6.02, 6.02, 1.419], [2.007, 6.02, 1.419], [-2.007, 2.007, 1.419], [-2.007, 8.027, 2.838], [-6.02, 4.013, 2.838], [-6.02, 8.027, 2.838], [2.007, 8.027, 2.838], [-2.007, 4.013, 2.838], [0.0, 4.013, 4.257], [0.0, 8.027, 4.257], [-4.013, 4.013, 4.257], [-4.013, 8.027, 4.257], [0.0, 0.0, 4.257], [0.002, 6.011, 5.683], [0.016, 10.023, 5.672], [-4.029, 6.022, 5.665], [-4.045, 10.03, 5.66], [-0.011, 2.015, 5.694], [-2.023, 9.975, 7.025], [-2.028, 5.964, 7.069], [-6.018, 6.086, 7.107], [2.002, 6.033, 7.122], [-2.015, 1.983, 7.144], [-6.028, 3.988, 8.356], [-2.024, 7.96, 8.444], [-2.06, 3.994, 8.56], [-5.97, 8.088, 8.592], [1.998, 8.009, 8.596], [-7.9, 4.024, 9.893], [-4.17, 3.88, 9.916], [-0.04, 4.027, 9.97], [-0.114, 7.972, 9.956], [-3.877, 7.99, 10.041], [-4.791, 5.81, 11.341], [0.385, 1.959, 11.421], [-0.619, 9.939, 11.41], [-0.422, 6.065, 11.547], [-3.217, 10.215, 11.507], [2.112, 4.402, 12.214], [2.057, 7.969, 12.357], [-2.262, 3.949, 12.496], [-2.326, 7.784, 13.361], [0.546, 9.814, 13.61], [-4.21, 10.448, 13.738], [-4.498, 5.721, 13.894], [0.295, 5.43, 14.058], [0.16, 2.009, 14.738], [-5.661, 2.963, 14.83], [-5.288, 7.966, 14.673], [-1.827, 5.047, 16.069], [0.422, 7.758, 15.936], [-2.546, 2.431, 16.045], [-2.442, 8.193, 16.202], [0.942, 4.444, 16.671], [-4.599, 10.123, 16.772], [-4.956, 6.421, 17.009], [-6.704, 4.317, 17.416], [-0.759, 2.125, 18.226], [-4.471, 2.945, 18.462], [-2.27, 4.656, 19.011], [1.008, 8.283, 18.627], [-2.15, 7.632, 19.214], [0.669, 5.41, 19.654], [-4.861, 8.415, 19.007]]}}], "notes_on_the_results": {"notes": ["at electron barriers under 0.28 eV the Fermi level is inside r²SCAN's own conduction band, whose electrons may hold the barrier up", "in its cell the two crystals have mixed, so the interface isn't abrupt: the barrier there is that of the mixed layer found, and not of the contact's own crystal and face, and the interface energy includes the heat of that reaction, as far as this thin cell and short search let it go", "the search could add or remove atoms at the chemical potentials given, as if from a reservoir, and the interface energy includes what that gained; had the two crystals been their only source, with pure elements left over, the same cells would give −0.30 J/m², or less if those elements reacted in turn"]}, "run_times": ["structure search with the learned potential PET-MAD (118 atoms): 665 s on 16 vCPUs (AMD EPYC).", "r²SCAN relaxation in our DFT code (118 atoms): 502 s on 16 vCPUs (Intel Xeon).", "r²SCAN single point in our DFT code (118 atoms): 1,006 s on 16 vCPUs (AMD EPYC)."]}